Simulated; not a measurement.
{"series": "Guests making the same hops into vacancies of amorphous W₆₄B₂₀N₁₆, in which only the guest changes", "guest": "Mg", "host": "amorphous W₆₄B₂₀N₁₆", "what": "One Mg atom on a site of W, hopping into a vacancy of that site's element beside it. A real glass needn't diffuse by vacancies, which can close up, above all when it's warm.", "method": "Plane-wave PAW DFT in our DFT code, in neutral cells at the host's own lattice, with a Gaussian smearing of 0.1 eV and no vibrational terms. r²SCAN relaxed the atoms to about 0.025 eV/Å, and ran climbing-image elastic bands to 0.06, at the one k-point (¼, ¼, ¼) and without the program's default test that a top has only one unstable direction. Its energies are single points with a search for lower electronic states, on a shifted 2×2×2 mesh, with a smooth cutoff centred on 510 eV, and are extrapolated to no smearing. PBEsol and RPBE have the same structures, scaled to the host's volume in that functional, with no relaxation or search of their own, so a very low barrier can come out negative. They start from r²SCAN's state, or for a foreign guest from V to Ni afresh, with a moment on it.", "search": "The learned potential PET-MAD-S 1.6 tried 24 random vacancies, each with up to three of its nearest like atoms. 24 stayed open at both ends of a hop with a barrier, and each took its easiest such hop. r²SCAN ran 12 of them for the host's own atom, and these are among those that it confirmed. So they aren't a fair sample of all its sites, and probably favour that atom over a guest. A guest starts from that atom's band. The potential also relaxed three bowed paths for it, and r²SCAN ran the lowest that went another way, if that was about as low. Other neighbours' hops, and the vacancy's way back round the guest, weren't tried.", "definitions": "The substitution energy is that of exchanging a host atom for the guest, with both elements as reservoirs. It and the binding count from any lower state to which the host relaxed once its atom was put back (host_settled_by_eV). A vacancy's formation energy is against its own element too. The binding is positive where the guest makes the vacancy cheaper to form. The barrier is the path's top over its start. The activation over the host's own atom is the guest's barrier, less that atom's on the same hop and less the binding. An element's reference is its crystal, relaxed in each functional: hexagonal close-packed Mg; body-centred cubic W. A rate is (kT/h) exp(−barrier/kT), with that prefactor assumed, for a guest that is already at the start. It ignores the hop back, and so is no rate of diffusion. Neighbours lie within 0.45 Å of the sum of the two covalent radii. Charges and volumes are Bader's, and are null where the program warned of unstable basins at or beside the guest, and for Be, whose charges proved erratic. Moments are Hirshfeld's, and in a host that is otherwise no magnet a small one on the cell alone may be an artefact. atoms_near lists those within 3.6 Å of the guest, by their x, y and z from it in Å. band is at the one k-point, and gives each image's distance of the guest from its start in Å, and its energy in eV. Of the other bands, an unfinished one was usually stopped as too high, so its top is no saddle, and one to no well ends under 0.05 eV below its top. band's_warnings are the program's own codes. estimated_change_at_a_relaxed_volume_eV comes from the pressures and the bulk modulus, and isn't included in any value.", "lab_check": "This sort of host hasn't been checked. In metallic glasses, changes between guests in the main method's mean activation over the host's own atom missed those in measured activation energies of diffusion by 105% of their size.", "known_errors": "Sites differ, and one guest's barriers in one host scatter by a median 60% of their mean. A missed path leaves a barrier too high. Twice as many bowed paths from another seed moved 48 barriers by a mean of 0.000 eV (0.0% of their mean size). Going from the one k-point to the mesh moved 1309 barriers of voids and vacancies by a mean of 0.05 eV (5% of their mean size), and a 3×3×3 mesh then moved 16 voids' barriers by a mean of 0.02 eV (1% of their mean size). VASP's r²SCAN, on the same structures, differed from 23 barriers by a mean of 0.005 eV (0.5% of their mean size). The test of a top's order left 13 voids' barriers unchanged, 12 of them in metallic glasses. Three more, in trial cells of nitrides, gave no comparison, as the repeat found a lower start. No larger cell was tried.", "the_host": {"cells": "3 periodic cells with no surface, chosen from four or five for a low energy and no strong Bragg peak, though so small a cell can be partly ordered or demixed. Learned potentials quenched them from the melt (NEP89, under 1 GPa, at about 10 and 200 K/ps; PET-MAD-S 1.6 at about 400 K/ps), with springs to keep hot anions from pairing. The learned PET-MAD-S 1.6 annealed each briefly and kept whichever of 630 or more local disturbances, swaps of unlike atoms among them, lowered it, and r²SCAN relaxed it to about zero stress. Such a glass can still settle further, and a deposited film can be more porous, less pure or crystalline.", "atoms_in_a_cell": {"B": 22, "N": 18, "W": 70}, "in_r²SCAN_without_spin": {"density_g_cm3": 16.06, "one_cell's_rough_bulk_modulus_GPa": 290, "states_at_the_Fermi_level_per_eV_and_atom": 0.43, "mean_Bader_charges_e": {"B": -0.95, "N": -1.54, "W": 0.7}}}, "over_the_hops": {"on_W_sites": {"substitution_energy_eV": {"count": 4, "mean": {"r²SCAN": 0.77, "PBEsol": 0.93, "RPBE": 0.84}, "r²SCAN's_range": [0.23, 1.76], "r²SCAN's_standard_error": 0.35, "methods'_agreement_beyond_0.05_eV": {"on_each_member's_sign": {"agree": 4, "disagree": 0}, "on_each_pair's_order": {"agree": 6, "disagree": 0}}}, "binding_to_the_vacancy_eV": {"count": 2, "mean": {"r²SCAN": 0.56, "PBEsol": 0.55, "RPBE": 0.58}, "r²SCAN's_range": [0.41, 0.72], "r²SCAN's_standard_error": 0.16, "methods'_agreement_beyond_0.05_eV": {"on_each_member's_sign": {"agree": 2, "disagree": 0}, "on_each_pair's_order": {"agree": 1, "disagree": 0}}}, "barrier_eV": {"count": 2, "mean": {"r²SCAN": 0.3, "PBEsol": 0.23, "RPBE": 0.22}, "r²SCAN's_range": [0.22, 0.38], "r²SCAN's_standard_error": 0.08, "methods'_agreement_beyond_0.05_eV": {"on_each_member's_sign": {"agree": 2, "disagree": 0}, "on_each_pair's_order": {"agree": 1, "disagree": 0}}}, "activation_over_the_host's_own_atom_eV": {"count": 2, "mean": {"r²SCAN": -1.15, "PBEsol": -1.05, "RPBE": -1.07}, "r²SCAN's_range": [-1.51, -0.8], "r²SCAN's_standard_error": 0.35, "methods'_agreement_beyond_0.05_eV": {"on_each_member's_sign": {"agree": 2, "disagree": 0}, "on_each_pair's_order": {"agree": 1, "disagree": 0}}}}}, "hops": [{"hop": 1, "cell": 2, "between_sites_of": "W", "barrier_eV": {"r²SCAN": 0.22, "PBEsol": 0.17, "RPBE": 0.18}, "end_over_start_eV": {"r²SCAN": -0.05, "PBEsol": -0.05, "RPBE": -0.06}, "substitution_energy_eV": {"r²SCAN": 0.37, "PBEsol": 0.55, "RPBE": 0.49}, "binding_to_the_vacancy_eV": {"r²SCAN": 0.72, "PBEsol": 0.66, "RPBE": 0.73}, "activation_over_the_host's_own_atom_eV": {"r²SCAN": -1.51, "PBEsol": -1.21, "RPBE": -1.33}, "barrier_of_the_host's_own_atom_eV": {"r²SCAN": 1.01, "PBEsol": 0.71, "RPBE": 0.78}, "vacancy's_formation_energy_with_no_guest_eV": {"r²SCAN": 1.49, "PBEsol": 1.82, "RPBE": 1.51}, "log10_of_the_hop's_rate_per_s": {"100 °C": {"r²SCAN": 9.9, "PBEsol": 10.6, "RPBE": 10.5, "spread": 0.7}, "400 °C": {"r²SCAN": 11.5, "PBEsol": 11.9, "RPBE": 11.8, "spread": 0.4}}, "in_r²SCAN": {"with_no_vacancy": {"distance_from_the_site_Å": 0.2, "neighbours": {"B": {"count": 2, "shortest_Å": 2.27, "mean_Å": 2.33}, "N": {"count": 1, "shortest_Å": 2.01, "mean_Å": 2.01}, "W": {"count": 10, "shortest_Å": 2.7, "mean_Å": 3.02}}, "charge_e": 1.64, "volume_Å³": 4.8, "moment_μB": 0.0}, "at_the_start": {"neighbours": {"B": {"count": 2, "shortest_Å": 2.33, "mean_Å": 2.36}, "N": {"count": 2, "shortest_Å": 2.2, "mean_Å": 2.28}, "W": {"count": 8, "shortest_Å": 2.73, "mean_Å": 2.98}}, "charge_e": 1.66, "volume_Å³": 5.1, "moment_μB": 0.0, "atoms_near": "N 1.95 -0.85 -0.57; B -0.25 2.25 -0.54; N -0.95 -0.72 -2.04; B -1.73 0.16 1.63; W 1.21 -0.39 -2.42; N 0.42 -2.73 0.17; W -0.54 2.24 1.62; W 1.79 -1.78 1.40; W -1.27 -2.30 1.31; W 0.15 -0.06 2.97; W -0.82 1.45 -2.53; W -2.55 -1.68 -1.01; W -2.59 1.91 0.11; B 2.43 0.11 2.33; B 2.65 2.05 -1.10"}, "at_the_top": {"neighbours": {"B": {"count": 2, "shortest_Å": 2.28, "mean_Å": 2.39}, "N": {"count": 1, "shortest_Å": 2.11, "mean_Å": 2.11}, "W": {"count": 7, "shortest_Å": 2.7, "mean_Å": 2.98}}, "charge_e": 1.65, "volume_Å³": 5.3, "moment_μB": 0.0, "atoms_near": "N 1.65 -1.11 -0.72; B -0.65 2.07 -0.71; B -2.05 -0.04 1.43; W -0.92 2.07 1.46; W 0.84 -0.64 -2.55; N -1.35 -0.97 -2.27; W 1.46 -2.05 1.26; W -0.22 -0.27 2.83; N 0.10 -2.97 0.00; B 2.06 -0.13 2.17; W -1.58 -2.49 1.11; W -1.18 1.19 -2.69; B 2.26 1.83 -1.28; W -2.94 1.69 -0.08; W 1.12 3.38 0.01; W 1.41 2.16 2.49; W 3.35 -0.02 -1.29"}, "moving_most_across_the_top": "the guest", "at_the_end": {"neighbours": {"B": {"count": 3, "shortest_Å": 2.33, "mean_Å": 2.42}, "N": {"count": 1, "shortest_Å": 2.05, "mean_Å": 2.05}, "W": {"count": 8, "shortest_Å": 2.71, "mean_Å": 2.91}}, "charge_e": 1.64, "volume_Å³": 5.0, "moment_μB": 0.0}, "jump_Å": 1.44, "neighbours_left_behind": 6, "other_atoms_that_moved_over_1_Å": [], "band": [[0.0, 0.0], [0.0, 0.12], [0.2, 0.15], [0.5, 0.17], [0.7, 0.15], [1.1, -0.05], [1.4, -0.14]], "moved_with_spin": false, "rise_in_the_cell's_pressure_from_start_to_top_GPa": 0.02, "estimated_change_at_a_relaxed_volume_eV": {"barrier": 0.0}}}, {"hop": 2, "cell": 2, "between_sites_of": "W", "no_barrier": "From both sites the guest relaxed to within 1 Å of one place, so it makes no hop between them.", "no_binding": "The guest's places with and without the vacancy are 2.3 Å apart, so the difference between two sites would count as binding.", "doubts": ["At the start, the guest lies over 1 Å from its place in the hop of the host's own atom."], "substitution_energy_eV": {"r²SCAN": 0.74, "PBEsol": 0.9, "RPBE": 0.78}, "barrier_of_the_host's_own_atom_eV": {"r²SCAN": 1.18, "PBEsol": 1.02, "RPBE": 1.04}, "vacancy's_formation_energy_with_no_guest_eV": {"r²SCAN": 1.67, "PBEsol": 1.92, "RPBE": 1.61}, "in_r²SCAN": {"with_no_vacancy": {"distance_from_the_site_Å": 0.1, "neighbours": {"B": {"count": 3, "shortest_Å": 2.41, "mean_Å": 2.53}, "N": {"count": 1, "shortest_Å": 2.11, "mean_Å": 2.11}, "W": {"count": 11, "shortest_Å": 2.7, "mean_Å": 2.93}}, "charge_e": 1.63, "volume_Å³": 4.6, "moment_μB": 0.0}, "at_the_start": {"neighbours": {"B": {"count": 2, "shortest_Å": 2.27, "mean_Å": 2.44}, "N": {"count": 1, "shortest_Å": 2.34, "mean_Å": 2.34}, "W": {"count": 9, "shortest_Å": 2.79, "mean_Å": 3.01}}, "charge_e": 1.62, "volume_Å³": 5.5, "moment_μB": 0.0, "atoms_near": "B -0.61 1.76 1.29; N 1.80 0.11 1.50; B -1.10 -1.84 -1.51; W 2.47 -1.26 0.30; W -2.63 -0.96 -0.05; W 1.91 1.28 -1.74; N 0.56 0.36 -2.92; W -2.46 1.72 0.11; W 1.33 -1.56 -2.21; W 0.27 3.00 -0.19; W -1.75 0.47 2.56; W 0.40 -3.16 -0.45; W 1.07 1.62 2.61; N 0.00 -2.97 1.51"}}}, {"hop": 3, "cell": 3, "between_sites_of": "W", "doubts": ["Some of these results are doubtful; see the notes after them."], "barrier_eV": {"r²SCAN": 0.38, "PBEsol": 0.29, "RPBE": 0.27}, "end_over_start_eV": {"r²SCAN": 0.32, "PBEsol": 0.25, "RPBE": 0.22}, "substitution_energy_eV": {"r²SCAN": 0.23, "PBEsol": 0.48, "RPBE": 0.33}, "binding_to_the_vacancy_eV": {"r²SCAN": 0.41, "PBEsol": 0.43, "RPBE": 0.43}, "activation_over_the_host's_own_atom_eV": {"r²SCAN": -0.8, "PBEsol": -0.89, "RPBE": -0.8}, "barrier_of_the_host's_own_atom_eV": {"r²SCAN": 0.77, "PBEsol": 0.74, "RPBE": 0.65}, "vacancy's_formation_energy_with_no_guest_eV": {"r²SCAN": 1.85, "PBEsol": 2.05, "RPBE": 1.83}, "log10_of_the_hop's_rate_per_s": {"100 °C": {"r²SCAN": 7.8, "PBEsol": 9.0, "RPBE": 9.2, "spread": 1.4}, "400 °C": {"r²SCAN": 10.3, "PBEsol": 11.0, "RPBE": 11.1, "spread": 0.8}}, "in_r²SCAN": {"with_no_vacancy": {"distance_from_the_site_Å": 0.0, "neighbours": {"B": {"count": 1, "shortest_Å": 2.67, "mean_Å": 2.67}, "N": {"count": 2, "shortest_Å": 2.13, "mean_Å": 2.13}, "W": {"count": 11, "shortest_Å": 2.75, "mean_Å": 2.99}}, "charge_e": 1.63, "volume_Å³": 4.9, "moment_μB": 0.0}, "at_the_start": {"neighbours": {"N": {"count": 2, "shortest_Å": 2.11, "mean_Å": 2.24}, "W": {"count": 11, "shortest_Å": 2.69, "mean_Å": 3.04}}, "charge_e": 1.61, "volume_Å³": 5.4, "moment_μB": 0.0, "atoms_near": "N -0.74 1.82 -0.76; N 1.59 0.76 -1.58; W -0.29 -2.67 0.12; W 0.58 2.57 1.02; B 1.29 -2.12 -1.37; W 2.11 -1.76 0.85; W 2.79 0.88 0.23; W -2.21 0.70 -1.91; W 0.69 -0.59 -2.92; W -0.27 -1.58 2.61; W -2.11 2.14 0.67; W -0.49 1.03 3.02; W 0.21 2.02 -2.59; W -2.66 -1.88 -0.83"}, "at_the_top": {"neighbours": {"N": {"count": 1, "shortest_Å": 2.54, "mean_Å": 2.54}, "W": {"count": 10, "shortest_Å": 2.65, "mean_Å": 2.94}}, "charge_e": 1.57, "volume_Å³": 5.5, "moment_μB": 0.0, "atoms_near": "N 0.61 2.01 -1.43; W -0.83 2.52 -0.07; W 1.10 -2.37 -0.61; W 1.16 -1.39 2.00; W -1.38 -1.74 -1.61; W 0.84 1.27 2.38; W -0.84 0.93 -2.66; W -2.86 0.67 -0.65; B -2.68 -1.46 0.27; W -1.85 1.54 2.14; W 1.85 2.73 0.27; W -1.43 -1.03 2.85; W -1.21 -3.15 0.95; B -3.17 -0.12 1.47"}, "moving_most_across_the_top": "the guest", "at_the_end": {"neighbours": {"B": {"count": 1, "shortest_Å": 2.67, "mean_Å": 2.67}, "W": {"count": 10, "shortest_Å": 2.66, "mean_Å": 2.86}}, "charge_e": 1.57, "volume_Å³": 5.3, "moment_μB": 0.0}, "jump_Å": 2.02, "neighbours_left_behind": 7, "other_atoms_that_moved_over_1_Å": [], "band": [[0.0, 0.0], [0.3, 0.06], [0.6, 0.19], [0.9, 0.32], [1.3, 0.4], [1.6, 0.42], [1.7, 0.41], [2.0, 0.38]], "moved_with_spin": false, "rise_in_the_cell's_pressure_from_start_to_top_GPa": 0.06, "estimated_change_at_a_relaxed_volume_eV": {"barrier": 0.0}}, "notes_on_the_results": {"doubts": ["The end lies under 0.05 eV below the top, on the band or in the single points, so the guest may fall straight back."]}}, {"hop": 4, "cell": 3, "between_sites_of": "W", "no_barrier": "The guest hardly rests at its start, as its path rises by under 0.05 eV, on the band or in the single points.", "no_binding": "The pair falls from its start with hardly any barrier, so that is no resting place.", "substitution_energy_eV": {"r²SCAN": 1.76, "PBEsol": 1.79, "RPBE": 1.76}, "barrier_of_the_host's_own_atom_eV": {"r²SCAN": 0.58, "PBEsol": 0.49, "RPBE": 0.55}, "vacancy's_formation_energy_with_no_guest_eV": {"r²SCAN": 2.36, "PBEsol": 2.52, "RPBE": 2.25}, "in_r²SCAN": {"with_no_vacancy": {"distance_from_the_site_Å": 0.1, "neighbours": {"B": {"count": 4, "shortest_Å": 2.19, "mean_Å": 2.27}, "W": {"count": 9, "shortest_Å": 2.66, "mean_Å": 2.93}}, "charge_e": 1.6, "volume_Å³": 4.5, "moment_μB": 0.0}, "at_the_start": {"neighbours": {"B": {"count": 4, "shortest_Å": 2.2, "mean_Å": 2.41}, "W": {"count": 6, "shortest_Å": 2.72, "mean_Å": 2.94}}, "charge_e": 1.61, "volume_Å³": 5.3, "moment_μB": 0.0, "atoms_near": "B -1.85 -1.10 -0.46; B 0.31 -0.12 2.42; B 0.82 2.31 -0.12; B 1.95 -0.69 1.46; W 2.55 0.49 -0.81; W 0.68 -1.73 -2.09; W -1.17 2.37 1.00; W 1.88 1.64 1.63; W -1.53 -1.86 1.93; B 0.17 -3.02 0.84; W -3.07 0.87 -0.63; N -2.75 1.17 1.35; W 2.44 -2.57 0.12; W -0.66 3.20 -1.43"}}}], "run_times": ["r²SCAN relaxations and elastic bands in our DFT code, for a hop into a vacancy, 4 runs (109 atoms): 33 to 39 s each on one H200.", "searches for lower electronic states, and single points in r²SCAN, PBEsol and RPBE, in our DFT code, 7 runs (109 to 110 atoms): 34 to 102 s each on one H200.", "a search for paths on the learned potential PET-MAD-S 1.6, 4 runs (109 atoms): 61 to 429 s each on 4 vCPUs (AMD EPYC).", "r²SCAN relaxations and elastic bands in our DFT code, for a hop into a vacancy, 4 runs (109 atoms): 17 to 36 s each on one H100.", "searches for lower electronic states, and single points in r²SCAN, PBEsol and RPBE, in our DFT code, 8 runs (109 to 110 atoms): 31 to 93 s each on one H100.", "r²SCAN relaxations in our DFT code, of a guest on the host's site, 4 runs (110 atoms): 117 to 154 s each on 8 vCPUs (AMD EPYC 9755).", "r²SCAN relaxation of an element's crystal in our DFT code, 2 runs (1 to 2 atoms): 7 to 9 s each on 8 vCPUs (AMD EPYC).", "PBEsol relaxation of an element's crystal in our DFT code, 2 runs (1 to 2 atoms): 6 to 7 s each on 8 vCPUs (AMD EPYC).", "RPBE relaxation of an element's crystal in our DFT code, 2 runs (1 to 2 atoms): 7 to 8 s each on 8 vCPUs (AMD EPYC)."]}